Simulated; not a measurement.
{"material": "amorphous SiO₂/largely crystalline HfO₂ with an oxide layer of 75% Ce and 25% Ac", "family": "dipole layers between amorphous silica and largely crystalline hafnia", "design": {"dopant": "Ac", "codopant": "Ce", "share": 75}, "added_cations_1e14_per_cm2": {"Ac": 1.81, "Ce": 5.44}, "method": "Learned potentials made this structure. NEP89 quenched the two films, and PET-MAD relaxed them, and then, with every mass set to 25 u, melted the middle of the stack at 5000 K, held it at 3200 K for 4.5 ps, cooled it to 1400 K in 9 ps and then to 100 K, and relaxed it. r²SCAN at 500 eV (PAW, Γ point, dipole correction) then relaxed it for up to 12 steps, towards 0.12 eV/Å. Atoms tagged 0 stayed where the potentials put them, and those tagged 2 moved as one body. The undoped stacks' and crystalline oxides' values were calculated beforehand in the DFT code, with the same PAW files. A threshold shift is the vacuum step of a blank, which is the same stack with a layer of HfO₂, less this stack's.", "check_against_measurements": "This method missed its check: for six elements, differences between mean shifts were 0.32 V off, where 0.25 was allowed and predicting no change gives 0.44. That supports a large change's direction, and not its size. The other quantities are unchecked. No measured shift was compared for Ac. No measured shift was compared for Ce.", "limits": "There is no silicon channel, gate metal or fixed charge, and the layer was put at the interface by hand. The potentials have no explicit long-range electrostatics. PET-MAD's energies favour large dipoles more than r²SCAN's do, so it probably exaggerates differences between layers. The slab's free faces can set its gap. The melt's height is fixed by an assumed volume for each oxide, which the added thickness mostly repeats.", "note": "This is one small glass. Its step scatters from glass to glass by 0.6 to 1.2 V, depending on the layer, so only the mean of many is a prediction. A state's shares are as the DFT code divides it among the atoms, and another division would give other shares.", "zero_of_the_shifts": "The blank only adds HfO₂ to HfO₂, which should shift nothing, yet its vacuum step lies 0.26 ± 0.05 V from that of the stack with no layer, for an unknown cause. So the zero of these shifts is unsure by about that much, and those from the blank were mostly more negative than the measured ones.", "threshold_shift_of_all_cells_V": {"mean": -0.595, "standard_error": 0.069, "cells": 121, "mean_from_the_stack_with_no_layer": -0.328}, "r2SCAN": {"vacuum_step_hafnia_less_silica_eV": -1.199, "slab_gap_eV": 1.847, "highest_filled_state_shares": {"Si": 0.0, "O": 0.92, "Hf": 0.02, "Ce": 0.06, "Ac": 0.0}, "lowest_empty_state_shares": {"Si": 0.0, "O": 0.03, "Hf": 0.0, "Ce": 0.97, "Ac": 0.0}, "threshold_shift_V": 0.237, "largest_force_left_eV_per_angstrom": 0.366, "dopants": {"Ac": {"effective_coordination_number": 6.05, "oxygen_bond_angstrom": 2.568, "share_of_its_oxygens_on_Si": 0.33, "share_of_its_oxygens_on_Hf": 0.42}, "Ce": {"effective_coordination_number": 4.75, "oxygen_bond_angstrom": 2.206, "share_of_its_oxygens_on_Si": 0.44, "share_of_its_oxygens_on_Hf": 0.4}}, "Si_O_Si_bridges": 41, "oxygens_on_one_Si": 14, "O_O_bonds": 0}, "structure_from_the_learned_potentials": {"cell_angstrom": [10.5, 10.5, 30.0], "elements": "Si O Si O O Si Si O Si O O O O Si O Si O O O O Si O Si O O Si Si Si O O O O Si O O Si O O O Si O O O Si O Si O O O O O O O Si Si O O O O O O O Si Si Si O Si O O Si O O Hf Hf Hf Hf Hf O O O Hf Hf O Hf Hf O O O O O O Hf O O O O O O Hf Hf O Hf O O O O O O Hf O O O Hf O Hf O Hf Hf O O O O O Hf O Hf O O O O O Hf Hf O Hf Hf O O O O O O O O O Ce O O O Ce Ac O O O O O O Ce O O Ce Ac O Ce O O Ce", "tags": "11110010100100000000010111100001010100101010001010110011000111111111001122212222211122112112121211111212111212122212112122121212122112212111212211111111111111111111111", "positions_angstrom": [[7.226, 4.802, 9.254], [6.594, 3.997, 12.943], [3.577, 10.484, 13.051], [9.622, 10.313, 12.678], [0.617, 8.298, 5.932], [5.634, 7.336, 8.613], [5.67, 4.551, 11.762], [6.863, 6.361, 9.063], [9.886, 9.457, 14.135], [8.092, 10.269, 8.009], [0.619, 5.64, 6.068], [4.893, 8.015, 9.886], [3.835, 1.949, 5.442], [0.667, 4.243, 6.898], [4.625, 6.351, 7.787], [8.202, 0.136, 6.414], [4.425, 3.103, 7.684], [7.179, 9.641, 5.602], [0.771, 4.534, 8.497], [8.822, 2.155, 8.643], [4.677, 1.736, 8.522], [6.12, 4.12, 10.239], [8.435, 2.931, 7.276], [2.546, 9.258, 9.921], [3.022, 7.567, 11.836], [2.637, 4.561, 11.492], [2.476, 1.681, 10.745], [1.352, 7.004, 6.528], [7.817, 1.752, 6.291], [5.42, 7.312, 5.441], [9.778, 3.491, 6.576], [10.367, 9.369, 10.4], [3.579, 0.453, 6.085], [9.954, 4.03, 12.056], [2.006, 3.444, 6.466], [3.73, 8.611, 10.846], [9.753, 10.49, 5.934], [1.272, 7.04, 8.162], [1.97, 5.185, 12.809], [5.799, 8.831, 6.007], [8.983, 2.617, 14.427], [2.869, 7.014, 5.98], [8.37, 8.894, 14.446], [7.788, 0.97, 9.057], [6.238, 1.427, 8.846], [0.658, 9.84, 6.43], [8.656, 4.721, 9.946], [2.009, 0.063, 5.875], [0.178, 6.182, 10.507], [0.725, 9.852, 8.039], [8.285, 0.634, 10.558], [8.577, 6.245, 12.139], [3.978, 0.544, 7.663], [3.627, 3.347, 6.288], [9.046, 9.841, 11.207], [2.467, 0.822, 12.143], [5.976, 8.555, 7.6], [4.214, 4.76, 5.689], [7.401, 4.099, 7.799], [1.893, 3.123, 11.194], [10.393, 0.136, 15.081], [3.876, 1.785, 9.95], [9.476, 5.309, 11.203], [1.22, 5.858, 9.318], [7.438, 8.012, 15.533], [4.122, 4.034, 11.97], [1.125, 9.944, 9.569], [7.899, 8.749, 11.299], [4.566, 9.791, 5.524], [4.319, 6.324, 6.184], [1.292, 1.035, 9.862], [2.597, 5.438, 10.111], [6.826, 4.452, 23.028], [9.413, 2.698, 24.126], [4.162, 9.701, 24.119], [2.377, 4.44, 18.958], [9.415, 9.698, 24.123], [8.266, 0.952, 24.552], [5.416, 6.199, 22.543], [2.695, 6.2, 22.738], [1.579, 4.451, 23.03], [5.377, 6.354, 20.422], [4.052, 7.963, 20.474], [10.386, 2.685, 20.405], [9.412, 6.197, 24.125], [5.457, 4.454, 24.502], [6.161, 5.105, 16.803], [1.369, 4.442, 20.835], [0.206, 7.953, 24.492], [5.242, 3.173, 15.35], [6.575, 2.459, 18.869], [1.579, 7.952, 23.022], [1.335, 0.994, 20.815], [8.265, 4.451, 24.554], [4.115, 0.884, 20.639], [0.206, 4.447, 24.5], [7.441, 6.548, 14.737], [3.983, 5.734, 19.051], [4.294, 5.87, 16.82], [2.652, 1.007, 19.142], [3.891, 9.82, 18.729], [6.828, 7.946, 23.024], [3.744, 5.874, 14.894], [2.692, 2.703, 22.742], [6.601, 0.904, 20.938], [2.598, 1.157, 17.094], [2.901, 4.42, 16.968], [0.168, 2.693, 22.544], [5.341, 2.573, 20.431], [7.947, 6.197, 22.732], [6.602, 8.023, 20.893], [5.413, 2.709, 22.543], [6.829, 0.951, 23.024], [2.692, 9.702, 22.731], [10.493, 9.703, 20.418], [5.455, 0.953, 24.491], [7.908, 0.878, 19.343], [5.22, 9.69, 20.373], [8.266, 7.944, 24.552], [1.37, 6.292, 18.892], [7.941, 2.703, 22.737], [3.016, 7.955, 24.549], [9.304, 4.404, 20.436], [4.163, 2.703, 24.128], [1.338, 7.965, 20.868], [1.576, 0.951, 23.024], [9.333, 7.985, 20.577], [3.016, 0.95, 24.55], [6.572, 6.516, 18.884], [0.164, 9.702, 22.538], [5.456, 7.952, 24.495], [7.97, 8.048, 18.995], [2.585, 8.028, 19.081], [3.015, 4.454, 24.559], [4.164, 6.202, 24.128], [10.416, 6.215, 20.358], [5.415, 9.697, 22.536], [3.041, 9.307, 14.054], [3.685, 2.967, 19.412], [6.213, 4.464, 20.788], [0.171, 6.196, 22.545], [4.448, 9.725, 11.848], [0.206, 0.946, 24.498], [7.938, 9.698, 22.742], [6.602, 9.763, 18.886], [3.433, 3.286, 14.714], [9.29, 0.951, 20.826], [5.596, 6.167, 11.855], [1.4, 9.699, 18.919], [6.989, 7.471, 12.682], [0.129, 1.961, 16.582], [8.024, 8.071, 16.987], [9.167, 9.844, 18.824], [9.174, 2.329, 18.675], [4.206, 1.045, 14.076], [5.946, 8.573, 15.289], [9.131, 6.291, 18.745], [7.82, 4.523, 18.539], [1.188, 2.725, 18.788], [0.369, 8.19, 13.937], [2.278, 7.154, 13.762], [4.2, 9.951, 16.232], [1.357, 2.739, 14.577], [7.258, 4.229, 15.039], [8.666, 4.015, 16.657], [3.383, 7.687, 17.161], [10.327, 2.247, 13.047]]}, "structure_after_r2SCAN": {"cell_angstrom": [10.5, 10.5, 30.0], "elements": "Si O Si O O Si Si O Si O O O O Si O Si O O O O Si O Si O O Si Si Si O O O O Si O O Si O O O Si O O O Si O Si O O O O O O O Si Si O O O O O O O Si Si Si O Si O O Si O O Hf Hf Hf Hf Hf O O O Hf Hf O Hf Hf O O O O O O Hf O O O O O O Hf Hf O Hf O O O O O O Hf O O O Hf O Hf O Hf Hf O O O O O Hf O Hf O O O O O Hf Hf O Hf Hf O O O O O O O O O Ce O O O Ce Ac O O O O O O Ce O O Ce Ac O Ce O O Ce", "tags": "11110010100100000000010111100001010100101010001010110011000111111111001122212222211122112112121211111212111212122212112122121212122112212111212211111111111111111111111", "positions_angstrom": [[7.265, 4.812, 9.249], [6.596, 4.189, 13.007], [3.717, 10.574, 13.01], [9.794, 10.474, 12.583], [0.617, 8.298, 5.932], [5.634, 7.336, 8.613], [5.711, 4.629, 11.74], [6.863, 6.361, 9.063], [10.087, 9.618, 14.011], [8.092, 10.269, 8.009], [0.619, 5.64, 6.068], [4.914, 8.075, 9.85], [3.835, 1.949, 5.442], [0.667, 4.243, 6.898], [4.625, 6.351, 7.787], [8.202, 0.136, 6.414], [4.425, 3.103, 7.684], [7.179, 9.641, 5.602], [0.771, 4.534, 8.497], [8.822, 2.155, 8.643], [4.677, 1.736, 8.522], [6.224, 4.098, 10.275], [8.435, 2.931, 7.276], [2.543, 9.27, 9.924], [3.176, 7.638, 11.858], [2.692, 4.636, 11.524], [2.504, 1.72, 10.768], [1.352, 7.004, 6.528], [7.817, 1.752, 6.291], [5.42, 7.312, 5.441], [9.778, 3.491, 6.576], [10.35, 9.356, 10.356], [3.579, 0.453, 6.085], [9.986, 3.975, 12.012], [2.006, 3.444, 6.466], [3.781, 8.688, 10.817], [9.753, 10.49, 5.934], [1.272, 7.04, 8.162], [2.04, 5.316, 12.816], [5.799, 8.831, 6.007], [9.256, 2.678, 14.49], [2.869, 7.014, 5.98], [8.554, 9.072, 14.333], [7.788, 0.97, 9.057], [6.238, 1.427, 8.846], [0.658, 9.84, 6.43], [8.724, 4.755, 9.883], [2.009, 0.063, 5.875], [0.227, 6.179, 10.514], [0.725, 9.852, 8.039], [8.248, 0.601, 10.548], [8.628, 6.182, 12.127], [3.978, 0.544, 7.663], [3.627, 3.347, 6.288], [9.087, 9.883, 11.217], [2.507, 0.895, 12.202], [5.976, 8.555, 7.6], [4.214, 4.76, 5.689], [7.401, 4.099, 7.799], [1.949, 3.172, 11.243], [10.661, 0.307, 14.915], [3.881, 1.8, 9.95], [9.536, 5.277, 11.171], [1.251, 5.855, 9.31], [7.896, 8.072, 15.506], [4.183, 4.117, 11.92], [1.124, 9.959, 9.572], [7.994, 8.77, 11.522], [4.566, 9.791, 5.524], [4.319, 6.324, 6.184], [1.291, 1.046, 9.94], [2.632, 5.455, 10.101], [7.196, 4.951, 22.821], [9.784, 3.198, 23.92], [4.533, 10.2, 23.912], [2.73, 4.93, 18.706], [9.786, 10.197, 23.917], [8.637, 1.451, 24.345], [5.787, 6.698, 22.336], [3.066, 6.7, 22.532], [1.95, 4.951, 22.823], [5.736, 6.847, 20.185], [4.417, 8.452, 20.27], [10.78, 3.169, 20.224], [9.783, 6.696, 23.919], [5.827, 4.953, 24.296], [6.506, 5.26, 16.665], [1.743, 4.924, 20.61], [0.577, 8.452, 24.286], [5.773, 2.874, 15.558], [6.905, 2.895, 18.678], [1.95, 8.451, 22.816], [1.73, 1.489, 20.613], [8.636, 4.951, 24.347], [4.481, 1.37, 20.434], [0.576, 4.946, 24.293], [7.999, 6.602, 14.772], [4.319, 6.184, 18.907], [4.832, 6.398, 16.645], [3.053, 1.519, 18.971], [4.225, 10.297, 18.55], [7.199, 8.445, 22.817], [4.29, 6.379, 14.734], [3.063, 3.202, 22.536], [6.942, 1.386, 20.75], [3.186, 1.745, 16.844], [3.398, 4.91, 16.771], [0.538, 3.193, 22.337], [5.69, 3.078, 20.234], [8.317, 6.696, 22.526], [6.982, 8.503, 20.669], [5.784, 3.208, 22.336], [7.2, 1.45, 22.818], [3.063, 10.201, 22.524], [10.862, 10.204, 20.209], [5.826, 1.452, 24.284], [8.256, 1.357, 19.208], [5.581, 10.164, 20.168], [8.637, 8.443, 24.345], [1.694, 6.771, 18.669], [8.312, 3.202, 22.531], [3.386, 8.454, 24.343], [9.682, 4.876, 20.291], [4.534, 3.202, 23.922], [1.711, 8.476, 20.652], [1.947, 1.45, 22.818], [9.713, 8.496, 20.367], [3.386, 1.449, 24.343], [6.794, 7.096, 18.536], [0.535, 10.202, 22.332], [5.827, 8.451, 24.288], [8.324, 8.524, 18.817], [2.925, 8.527, 18.89], [3.386, 4.954, 24.353], [4.535, 6.701, 23.922], [10.779, 6.685, 20.169], [5.786, 10.196, 22.329], [3.322, 9.404, 14.071], [4.031, 3.454, 19.228], [6.602, 4.965, 20.54], [0.542, 6.696, 22.339], [4.5, 9.865, 11.736], [0.577, 1.445, 24.291], [8.309, 10.198, 22.535], [6.936, 10.252, 18.643], [3.83, 3.131, 15.165], [9.662, 1.418, 20.673], [5.698, 6.25, 11.721], [1.742, 10.234, 18.673], [7.079, 7.379, 12.789], [0.294, 2.093, 16.546], [8.633, 8.444, 16.848], [9.518, 10.372, 18.609], [9.494, 2.831, 18.589], [4.463, 1.15, 13.943], [6.278, 8.348, 15.494], [9.405, 6.728, 18.659], [8.169, 4.94, 18.385], [1.558, 3.163, 18.551], [0.57, 8.36, 13.833], [2.487, 7.261, 13.804], [4.809, 10.218, 16.13], [1.656, 2.849, 14.59], [7.588, 4.227, 14.982], [9.055, 4.34, 16.549], [3.753, 8.127, 17.038], [10.699, 2.325, 13.084]]}, "run_times": ["melt and quench of 2 cells with the learned potential PET-MAD, 64 runs (167 atoms): 2,176 to 5,663 s each on 4 vCPUs (AMD EPYC, Intel Xeon).", "r²SCAN relaxation, 126 runs (167 atoms): 623 to 8,731 s each on 16 vCPUs (AMD EPYC, Intel Xeon).", "HSE06 single point, 4 runs (167 atoms): 1,169 to 1,828 s each on 16 vCPUs (AMD EPYC, Intel Xeon).", "r²SCAN relaxation, with no result as it passed its time limit: 21,604 s on 16 vCPUs (Intel Xeon)."]}